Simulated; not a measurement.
{"formula": "PtCrPaO6", "space_group": "P-31c", "property": "effective masses", "method": {"name": "r²SCAN without spin–orbit coupling or phonons, as the bare bands' conductivity masses, averaged over each edge's carriers at 300 K", "program": "The DFT code and BoltzTraP2 26.3.1", "known_error": "We have no test on magnets or on bands as narrow as its holes', whose masses depend strongly on the functional, and whose real carriers often hop as small polarons."}, "notes": ["A carrier's mass is the harmonic mean over directions.", "The distance to the next band is the least at one k-point, among the states within 0.1 eV of the edge.", "The moments are held in their order, which a real crystal may have lost at 300 K. Another order, even of nearly the same energy, can halve or double a heavy mass.", "Values are capped at 50 mₑ. A heavier mass is only rough, and the interpolation's noise can make it far too light.", "In reality an actinide's 5f bands are much changed by spin–orbit coupling and by correlation, which are left out, so the figures for any edge that is made of them are only a rough guide.", "The remaining notes are on the crystal's structure and ground state.", "Few compounds of Pa have been made, so a missing competing phase is likelier than usual.", "r²SCAN can choose the wrong magnetic order, or give one to a crystal that really has none."], "caution": "Some of these results are doubtful; see the notes after them.", "structure": {"cell": {"a": 5.242, "c": 8.842}, "sites": [["Pt", "2c", "1/3", "2/3", 0.25], ["Cr", "2b", 0, 0, 0], ["Pa", "2d", "2/3", "1/3", 0.25], ["O", "12i", 0.0212, 0.3337, 0.122]], "relaxed_in": "r²SCAN", "starting_structure": "a calculated one from the Alexandria database"}, "values": {"electron_mass_mₑ": 2.2, "electron_masses_by_direction_mₑ": {"in the ab plane": 2.6, "along c": 1.7}, "electron_density_of_states_mass_mₑ": 6.2, "effective_density_of_conduction_states_at_300_K_per_cm3": 3.9e+20, "conduction_bottom_at": "M", "distance_to_the_next_conduction_band_of_its_spin_eV": 0.11, "hole_mass_mₑ": 16, "hole_masses_by_direction_mₑ": {"in the ab plane": 11, "along c": "over 50"}, "hole_density_of_states_mass_mₑ": 19, "effective_density_of_valence_states_at_300_K_per_cm3": 2.1e+21, "valence_top_at": "L", "distance_to_the_next_valence_band_of_its_spin_eV": 0.14}, "ground_state": {"method": "r²SCAN", "program": "dft", "energy_above_hull_meV_per_atom": 149, "magnetic_order": "antiferromagnetic"}, "notes_on_the_results": {"notes": ["Holes, whose edge lies at L: 11.0 mₑ in the ab plane and 99 along c, with a harmonic mean of 15.6. Their density-of-states mass, with all bands and valleys, is 19.4 mₑ. At the edge's own wavevector, the next band of its spin lies 0.20 eV lower. Among the states within 0.1 eV of the edge, that vertical distance falls to about 0.14 eV.", "The gap of these bands, 1.63 eV, is well under HSE06's, 3.27, but HSE06 can overstate the gaps of such compounds, so either may be the nearer.", "The remaining notes are on the crystal's structure and ground state.", "Without a U, the gap in r²SCAN of a compound with moments on an open d shell can be several times too narrow."]}, "run_times": {"this_property": ["r²SCAN single point with band energies, 5 runs (18 atoms, 245 k-points, spin-polarised): from 19 s (bands at 261 k-points) to 2.8 min (bands at 320 k-points) on 16 vCPUs (Intel Xeon), summing to 5.2 min.", "BoltzTraP2, band interpolation and Boltzmann transport (18 atoms, 14 bands, 582 irreducible k-points): 18 s on 4 vCPUs (AMD EPYC).", "Together these used 84 vCPU-minutes."]}}